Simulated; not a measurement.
{"formula": "AgSn2Se4", "space_group": "Fd-3m", "property": "electric field gradients and quadrupole couplings", "method": {"name": "r²SCAN+rVV10", "program": "dft", "known_error": "In our tests on 74 crystals, 83 quadrupole couplings of various elements lay typically 10% from the measured ones, and within 25% four times in five, though small ones can be far off."}, "notes": ["The gradients are for atoms at rest. Vzz is the tensor's principal value of largest size.", "Spin–orbit coupling is left out, which can move the gradients at and beside Sn. In our tests it moved some heavy elements' by next to nothing, and Bi's in Bi₂Se₃ by over half."], "caution": "Some of these results are doubtful; see the notes after them.", "values": {"sites": {"Ag": {"Vzz_1e21_V_per_m2": 0.0}, "Sn": {"Vzz_1e21_V_per_m2": -1.39, "asymmetry": 0.0}, "Se": {"Vzz_1e21_V_per_m2": -2.92, "asymmetry": 0.0, "Vzz_axis": "along ⟨111⟩ (towards a neighbouring Ag)"}}}, "structure": {"origin_choice": 2, "cell": {"a": 11.374}, "sites": [["Ag", "8a", 0.125, 0.125, 0.125], ["Sn", "16d", 0.5, 0.5, 0.5], ["Se", "32e", 0.256, 0.256, 0.256]], "relaxed_in": "r²SCAN+rVV10", "starting_structure": "a calculated one from the Alexandria database"}, "ground_state": {"method": "r²SCAN+rVV10", "program": "dft", "energy_above_hull_meV_per_atom": 52, "magnetic_order": "none"}, "notes_on_the_results": {"notes": ["At Se, a coarser mesh of k-points changes the gradient by 11%.", "Among the atoms of Se, Vzz lies along 4 different directions.", "By Löwdin's projections, Se's p orbital along the axis of Vzz holds 1.58 electrons, and the two across it 1.49 each on average. These counts move charge from anions to cations, so they compare only between sites with like neighbours, and to about 0.03 electron. In our tests an imbalance of under 0.2 electron followed the gradient poorly.", "At Sn, a coarser mesh of k-points may change the gradient by up to a quarter, or by 0.04 × 10²¹ V/m² where it is small."]}, "run_times": {"this_property": ["r²SCAN+rVV10 single point with electric field gradients (14 atoms, 8×8×8 k-mesh): 10 s on 16 vCPUs (AMD EPYC).", "r²SCAN+rVV10 single point with electric field gradients (14 atoms, 6×6×6 k-mesh): 20 s on 4 vCPUs (AMD EPYC).", "r²SCAN+rVV10 single point (14 atoms, 6×6×6 k-mesh): 26 s on 4 vCPUs (AMD EPYC).", "Together these used 5.7 vCPU-minutes."]}}